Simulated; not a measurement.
{"formula": "BiAlSe3", "space_group": "Ama2", "property": "infrared spectrum", "method": {"name": "r²SCAN+rVV10, from the harmonic vibrations at Γ and the Born charges, with the response to a field in r²SCAN", "program": "dft", "known_error": "In our tests of r²SCAN on 200 measured infrared and Raman lines of 41 crystals, half of the frequencies were within 1.6% and nine in ten within 7%, soft ones worst, but no intensity was compared with a measurement."}, "notes": ["By symmetry, the optical modes are 5A2, seen in Raman spectra alone; and 9A1 + 4B1 + 9B2, seen in both Raman and infrared spectra.", "Only a few kinds of bond are examined in naming a mode's motion, so it may also stretch others.", "The lines are at their harmonic, transverse frequencies. Stability away from Γ wasn't calculated. Intensities are areas, averaged over directions and for a mole of the formula as it's written. A relative one has the largest as 100, and is null where symmetry forbids the line. Brackets give the direction of the field that is absorbed. Only the main shares of the kinetic energy are given.", "r²SCAN can greatly overstate the polar distortion of a salt of Pb or Bi, and the frequencies and the static permittivity may then be well off.", "The values leave out spin–orbit coupling.", "The remaining notes are on the crystal's structure and ground state.", "Without spin–orbit coupling, the gap in r²SCAN+rVV10 of a compound of Pb, Bi or Po can be far wider than the real one, as it is in PbTe and Bi₂Te₃.", "With spin–orbit coupling a gap in r²SCAN+rVV10 is usually too narrow, so it needn't be nearer the real one than the gap without."], "caution": "Some of these results are doubtful; see the notes after them.", "values": {"infrared_active_lines": 22, "strongest_line_cm-1": 396, "its_intensity_km_per_mol": 522, "total_intensity_km_per_mol": 1646, "highest_polar_longitudinal_frequency_cm-1": 426, "lines": [{"frequency_cm-1": 15, "symmetry": "A2", "relative_intensity": null, "raman_active": true, "kinetic_energy": "Bi 52%, Se 44%"}, {"frequency_cm-1": 32, "symmetry": "B2 (∥ b)", "relative_intensity": 0, "raman_active": true, "kinetic_energy": "Se 52%, Bi 40%"}, {"frequency_cm-1": 52, "symmetry": "A1 (∥ c)", "relative_intensity": 2, "raman_active": true, "kinetic_energy": "Bi 53%, Se 45%"}, {"frequency_cm-1": 68, "symmetry": "A1 (∥ c)", "relative_intensity": 0, "raman_active": true, "kinetic_energy": "Se 72%, Al 16%"}, {"frequency_cm-1": 70, "symmetry": "B2 (∥ b)", "relative_intensity": 0, "raman_active": true, "kinetic_energy": "Se 68%, Bi 19%"}, {"frequency_cm-1": 73, "symmetry": "A2", "relative_intensity": null, "raman_active": true, "kinetic_energy": "Se 48%, Bi 38%"}, {"frequency_cm-1": 75, "symmetry": "B1 (∥ a)", "relative_intensity": 19, "raman_active": true, "kinetic_energy": "Se 44%, Bi 43%"}, {"frequency_cm-1": 97, "symmetry": "A1 (∥ c)", "relative_intensity": 3, "raman_active": true, "kinetic_energy": "Se 58%, Bi 36%"}, {"frequency_cm-1": 103, "symmetry": "B2 (∥ b)", "relative_intensity": 0, "raman_active": true, "kinetic_energy": "Se 70%, Bi 26%"}, {"frequency_cm-1": 108, "symmetry": "A2", "relative_intensity": null, "raman_active": true, "kinetic_energy": "Se 87%"}, {"frequency_cm-1": 108, "symmetry": "B1 (∥ a)", "relative_intensity": 28, "raman_active": true, "kinetic_energy": "Se 89%"}, {"frequency_cm-1": 133, "symmetry": "A2", "relative_intensity": null, "raman_active": true, "kinetic_energy": "Se 95%"}, {"frequency_cm-1": 133, "symmetry": "B1 (∥ a)", "relative_intensity": 13, "raman_active": true, "kinetic_energy": "Se 93%"}, {"frequency_cm-1": 137, "symmetry": "A1 (∥ c)", "relative_intensity": 45, "raman_active": true, "kinetic_energy": "Se 66%, Bi 33%"}, {"frequency_cm-1": 138, "symmetry": "B2 (∥ b)", "relative_intensity": 1, "raman_active": true, "kinetic_energy": "Se 60%, Bi 39%"}, {"frequency_cm-1": 147, "symmetry": "B2 (∥ b)", "relative_intensity": 9, "raman_active": true, "kinetic_energy": "Se 78%, Bi 19%"}, {"frequency_cm-1": 149, "symmetry": "A1 (∥ c)", "relative_intensity": 3, "raman_active": true, "kinetic_energy": "Se 96%"}, {"frequency_cm-1": 179, "symmetry": "A1 (∥ c)", "relative_intensity": 4, "raman_active": true, "kinetic_energy": "Se 86%"}, {"frequency_cm-1": 180, "symmetry": "B2 (∥ b)", "relative_intensity": 3, "raman_active": true, "kinetic_energy": "Se 89%"}, {"frequency_cm-1": 192, "symmetry": "B2 (∥ b)", "relative_intensity": 3, "raman_active": true, "kinetic_energy": "Se 97%"}, {"frequency_cm-1": 194, "symmetry": "A1 (∥ c)", "relative_intensity": 4, "raman_active": true, "kinetic_energy": "Se 93%"}, {"frequency_cm-1": 275, "symmetry": "B1 (∥ a)", "relative_intensity": 58, "raman_active": true, "kinetic_energy": "Al 76%, Se 24%", "motion": "stretches Al–Se"}, {"frequency_cm-1": 277, "symmetry": "A2", "relative_intensity": null, "raman_active": true, "kinetic_energy": "Al 75%, Se 25%", "motion": "stretches Al–Se"}, {"frequency_cm-1": 333, "symmetry": "B2 (∥ b)", "relative_intensity": 11, "raman_active": true, "kinetic_energy": "Al 79%, Se 20%", "motion": "stretches Al–Se"}, {"frequency_cm-1": 340, "symmetry": "A1 (∥ c)", "relative_intensity": 6, "raman_active": true, "kinetic_energy": "Al 79%, Se 19%", "motion": "stretches Al–Se"}, {"frequency_cm-1": 396, "symmetry": "A1 (∥ c)", "relative_intensity": 100, "raman_active": true, "kinetic_energy": "Al 85%", "motion": "stretches Al–Se"}, {"frequency_cm-1": 398, "symmetry": "B2 (∥ b)", "relative_intensity": 3, "raman_active": true, "kinetic_energy": "Al 85%", "motion": "stretches Al–Se"}]}, "structure": {"cell": {"a": 4.016, "b": 22.27, "c": 6.526}, "sites": [["Bi", "4b", 0.25, 0.1628, 0], ["Al", "4b", 0.25, 0.3827, 0.0562], ["Se", "4b", 0.25, 0.0699, 0.7061], ["Se", "4b", 0.25, 0.286, 0.2143], ["Se", "4b", 0.25, 0.4079, 0.7059]], "relaxed_in": "r²SCAN+rVV10", "starting_structure": "a calculated one from the Alexandria database"}, "ground_state": {"method": "r²SCAN+rVV10", "program": "dft", "energy_above_hull_meV_per_atom": 32, "magnetic_order": "none"}, "notes_on_the_results": {"notes": ["The Born charges, as means over directions and each element's atoms, are 4.20 for Bi, 2.33 for Al and −2.18 for Se. A line's dipole needn't follow from the mean Born charges, since their principal values run from 2.79 to 5.46 for Bi, from 0.83 to 3.70 for Al and from −3.31 to −0.49 for Se.", "The lowest vibration at Γ, at 15 cm⁻¹, is too near zero to tell whether the crystal would distort.", "In this method a strain lowers the structure's energy, so it is mechanically unstable, and these values are for it undistorted."]}, "run_times": {"this_property": ["r²SCAN+rVV10 finite-difference Γ-point phonons with their ground state (10 atoms, 60 k-points): 7.7 min on 4 vCPUs (Intel Xeon Platinum 8488C).", "r²SCAN DFPT permittivity and Born charges with their ground state (10 atoms, 60 k-points, further k-points of its own for the field's response): 22 s on 16 vCPUs (AMD EPYC).", "Together these used 37 vCPU-minutes."]}}